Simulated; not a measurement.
{"guest": "Hf", "face": "Pd(100)", "about": "Hf in place of Pd, from the face inwards. That bears on whether it gathers at the face of a growing film of Pd, or is buried in it.", "method": "Plane-wave PAW DFT in VASP 6.6.1, with its usual datasets at 450 eV. rev-vdW-DF2 made the structures, from the proposals of the learned potential PET-MAD. RPBE, BEEF-vdW and r²SCAN+rVV10 are single points on those, with all lengths scaled to each one's own lattice. The face is an ideal one, in a small cell with no other defect, and energies are electronic unless they say otherwise. The slab is Pd48, 9.7 Å thick with its lowest 16 atoms held, in a cell of 0.61 nm² by 23.3 Å. Its k-mesh is 3×3 for structures and 5×5 for energies, which are extrapolated from a Gaussian smearing of 0.2 eV, and have a dipole correction. The slab's runs have no spin, and each state was tested for a magnet from one start in rev-vdW-DF2. Against rev-vdW-DF2's, lengths are +1.8% in RPBE, +1.8% in BEEF-vdW, -0.3% in r²SCAN+rVV10. The guest is counted from solid Hf, and the atom that it replaces from solid Pd.", "search": "One Pd atom was replaced in each of 3 of its planes. At each site, PET-MAD relaxed 32 starts up to 1.5 Å off the site, and DFT the lowest one or two that stayed within 2.4 Å of it and left the other atoms on theirs. Any structure in which whole planes of the film had slid was set aside, even if lower, since these values are for the unfaulted film. The guest may be lower between the atoms, on top of the face, or where a neighbour has filled the site, none of which is sought here, and nor is any barrier.", "known_errors": ["Our check against measurements, mostly quoted ones, had only lone atoms in pure metals, with no halogen and only two on a lattice site. It added the interstitials' zero-point energies. For the deepest H's energy against the enthalpy of solution in the bulk, in 14 cases (H), rev-vdW-DF2 was off by a mean 0.11 eV (24% of their mean size), and by 21% in the changes between them, which met our mark. The first figure is 42% in RPBE, 52% in BEEF-vdW and 23% in r²SCAN+rVV10. For the face's state against the deepest, beside the enthalpy of segregation, in 15 cases (C, S, Si and H), rev-vdW-DF2 was off by a mean 0.29 eV (23% of their mean size), and by 56% in the changes between them, which missed our mark. The first figure is 25% in RPBE, 25% in BEEF-vdW and 30% in r²SCAN+rVV10. Those on a lattice site were off by 0.70 eV (50%) and 0.75 eV (79%), against measurements that we had marked beforehand as weak.", "In random samples, the differences between a case's states and tops moved by a mean 0.01 eV (1% of their mean size) and at most 0.10 eV, in 174 cases, with two more k-points each way in rev-vdW-DF2. Lone atoms' formation energies then moved by a mean 0.01 eV (1% of their mean size) and at most 0.14 eV, in 171 cases. The Bader charges' grid wasn't tested.", "Our DFT code, a second code with its own datasets, differed on the energies between states and tops by a mean 0.02 eV (1% of their mean size) and at most 0.14 eV, in 122 cases, and in r²SCAN+rVV10 by a mean 0.02 eV (1% of their mean size) and at most 0.15 eV, in 122 cases. It didn't repeat the formation energies.", "On lattice sites, a larger slab moved those differences in rev-vdW-DF2 by a mean 0.11 eV (13% of their mean size) and at most 0.53 eV, in 18 cases, and the formation energies by a mean 0.09 eV (5% of their mean size) and at most 0.59 eV, in 20 cases.", "Between the atoms, a larger slab moved those differences in rev-vdW-DF2 by a mean 0.08 eV (4% of their mean size) and at most 0.37 eV, in 9 cases, and the formation energies by a mean 0.05 eV (4% of their mean size) and at most 0.20 eV, in 9 cases.", "With three times the starts, on the same potential, 1 of 119 states and 1 of 15 tops were new or over 0.05 eV lower."], "sites": [{"site_under_the_outermost_atoms_Å": 0.0, "the_guest_lies": "in the site", "formation_energy_eV": {"rev-vdW-DF2": -3.37, "RPBE": -3.1, "BEEF-vdW": -3.09, "r²SCAN+rVV10": -3.46, "range": "0.37 eV, 11% of their mean size", "signs": "agree"}, "energy_over_that_at_3.9_Å_eV": {"rev-vdW-DF2": 0.8, "RPBE": 0.92, "BEEF-vdW": 0.96, "r²SCAN+rVV10": 0.85, "range": "0.16 eV, 18% of their mean size", "signs": "agree"}, "in_rev-vdW-DF2": {"move_off_the_site_Å": 0.04, "height_over_the_clean_face's_outermost_atoms_Å": -0.04, "nearest_neighbours_Å": {"Pd": [2.69, 2.69, 2.69, 2.69, 2.7, 2.7, 2.7, 2.7]}, "bader_charge_e": 1.57, "largest_move_of_a_film_atom_Å": 0.09, "it_and_its_neighbours_Å": "Hf 0.00 0.00 -0.04; Pd -1.95 0.00 -1.90; Pd 0.00 1.95 -1.90; Pd 1.95 0.00 -1.90; Pd 0.00 -1.95 -1.90; Pd -1.91 1.91 0.07; Pd -1.91 -1.91 0.07; Pd 1.91 1.91 0.07; Pd 1.91 -1.91 0.07"}}, {"site_under_the_outermost_atoms_Å": 1.9, "the_guest_lies": "in the site", "formation_energy_eV": {"rev-vdW-DF2": -4.42, "RPBE": -4.27, "BEEF-vdW": -4.26, "r²SCAN+rVV10": -4.57, "range": "0.31 eV, 7% of their mean size", "signs": "agree"}, "energy_over_that_at_3.9_Å_eV": {"rev-vdW-DF2": -0.25, "RPBE": -0.24, "BEEF-vdW": -0.21, "r²SCAN+rVV10": -0.26, "range": "0.05 eV, 21% of their mean size", "signs": "agree"}, "in_rev-vdW-DF2": {"move_off_the_site_Å": 0.1, "height_over_the_clean_face's_outermost_atoms_Å": -1.83, "nearest_neighbours_Å": {"Pd": [2.73, 2.73, 2.73, 2.73, 2.75, 2.75, 2.75, 2.75, 2.8, 2.8, 2.8, 2.8]}, "bader_charge_e": 1.71, "largest_move_of_a_film_atom_Å": 0.06, "it_and_its_neighbours_Å": "Hf 0.00 0.00 -1.83; Pd 0.00 -1.96 0.06; Pd 0.00 1.96 0.06; Pd 1.96 0.00 0.06; Pd -1.96 0.00 0.06; Pd -1.94 -1.94 -1.90; Pd 1.94 -1.94 -1.90; Pd 1.94 1.95 -1.90; Pd -1.94 1.95 -1.90; Pd -1.94 0.00 -3.85; Pd 0.00 -1.94 -3.85; Pd 1.94 0.00 -3.85; Pd 0.00 1.94 -3.85"}}, {"site_under_the_outermost_atoms_Å": 3.9, "the_guest_lies": "in the site", "formation_energy_eV": {"rev-vdW-DF2": -4.16, "RPBE": -4.03, "BEEF-vdW": -4.05, "r²SCAN+rVV10": -4.31, "range": "0.28 eV, 7% of their mean size", "signs": "agree"}, "in_rev-vdW-DF2": {"move_off_the_site_Å": 0.03, "height_over_the_clean_face's_outermost_atoms_Å": -3.85, "nearest_neighbours_Å": {"Pd": [2.75, 2.75, 2.75, 2.75, 2.76, 2.76, 2.76, 2.76, 2.77, 2.77, 2.77, 2.77]}, "bader_charge_e": 1.69, "largest_move_of_a_film_atom_Å": 0.08, "it_and_its_neighbours_Å": "Hf 0.00 0.00 -3.85; Pd -1.94 -1.94 -3.86; Pd 1.94 -1.94 -3.86; Pd -1.94 1.94 -3.86; Pd 1.94 1.94 -3.86; Pd 1.95 0.00 -1.90; Pd -1.95 0.00 -1.90; Pd 0.00 -1.95 -1.89; Pd 0.00 1.95 -1.89; Pd -1.95 0.00 -5.82; Pd 0.00 -1.95 -5.82; Pd 1.95 0.00 -5.82; Pd 0.00 1.95 -5.82"}}], "run_times": ["rev-vdW-DF2 single points on a crystal at several volumes in VASP, 2 runs (1 to 2 atoms): 280 to 374 s each on 16 vCPUs (AMD EPYC, Intel Xeon).", "RPBE single points on a crystal at several volumes in VASP, 2 runs (1 to 2 atoms): 25 to 37 s each on 16 vCPUs (AMD EPYC).", "BEEF-vdW single points on a crystal at several volumes in VASP, 2 runs (1 to 2 atoms): 225 to 448 s each on 16 vCPUs (AMD EPYC, Intel Xeon).", "r²SCAN+rVV10 single points on a crystal at several volumes in VASP, 2 runs (1 to 2 atoms): 84 to 334 s each on 16 vCPUs (AMD EPYC, Intel Xeon).", "a search with the learned potential PET-MAD, 4 runs (48 atoms): 43 to 72 s each on 16 vCPUs (AMD EPYC, Intel Xeon).", "rev-vdW-DF2 relaxation of a slab in VASP, with the learned potential PET-MAD choosing the steps, 5 runs (48 atoms): 418 to 780 s each on 16 vCPUs (AMD EPYC, Intel Xeon).", "rev-vdW-DF2 single point on a slab in VASP, with Bader's charges by critic2, 4 runs (48 atoms): 614 to 730 s each on 16 vCPUs (AMD EPYC).", "RPBE, BEEF-vdW and r²SCAN+rVV10 single points on a slab in VASP, 4 runs (48 atoms): 2,596 to 3,422 s each on 16 vCPUs (AMD EPYC).", "rev-vdW-DF2 test for spin in VASP, 4 runs (48 atoms): 1,107 to 1,581 s each on 16 vCPUs (AMD EPYC, Intel Xeon)."]}